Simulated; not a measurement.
{"formula": "Zr5Sn3Si", "space_group": "P6_3/mcm", "property": "Raman spectrum", "method": {"name": "harmonic modes at Γ, from force constants by perturbation theory in r²SCAN", "program": "The DFT code, with our own scripts for the modes and their symmetries", "known_error": "In our tests on 8 metals, half of 23 measured Raman lines were met within 2.1%, but three were 13 to 15% off."}, "notes": ["The lines' areas aren't calculated.", "The k-points can move a metal's low modes far: in our tests a denser mesh raised one by half in one metal, and made a large imaginary one real in another.", "The values leave out spin–orbit coupling."], "caution": "Some of these results are doubtful; see the notes after them.", "values": {"lines_allowed_by_symmetry": 10, "strongest_line_cm-1": null, "strongest_line_percent_of_area": null, "strongest_line_efficiency_1e-9_per_cm_per_sr": null, "total_efficiency_1e-9_per_cm_per_sr": null, "lines": [{"frequency_cm-1": 86, "symmetry": "E1g", "kinetic_energy_and_motion": "Sn 71%, Zr 29%"}, {"frequency_cm-1": 99, "symmetry": "E2g", "kinetic_energy_and_motion": "Sn 57%, Zr 43%"}, {"frequency_cm-1": 133, "symmetry": "A1g", "kinetic_energy_and_motion": "Sn 77%, Zr 23%"}, {"frequency_cm-1": 135, "symmetry": "E2g", "kinetic_energy_and_motion": "Sn 56%, Zr 44%"}, {"frequency_cm-1": 154, "symmetry": "E1g", "kinetic_energy_and_motion": "Zr 98%"}, {"frequency_cm-1": 169, "symmetry": "E2g", "kinetic_energy_and_motion": "Zr 82%, Sn 18%"}, {"frequency_cm-1": 180, "symmetry": "E2g", "kinetic_energy_and_motion": "Zr 63%, Sn 37%"}, {"frequency_cm-1": 188, "symmetry": "E1g", "kinetic_energy_and_motion": "Zr 73%, Sn 27%"}, {"frequency_cm-1": 195, "symmetry": "E2g", "kinetic_energy_and_motion": "Zr 68%, Sn 32%"}, {"frequency_cm-1": 199, "symmetry": "A1g", "kinetic_energy_and_motion": "Zr 77%, Sn 23%"}], "optical_modes_by_where_symmetry_allows_them": {"Raman": "2A1g + 3E1g + 5E2g", "infrared": "3A2u + 5E1u", "neither Raman nor infrared": "3A2g + B1g + 4B1u + 2B2g + 2B2u + 4E2u"}}, "structure": {"cell": {"a": 8.677, "c": 5.875}, "sites": [["Zr", "4d", "1/3", "2/3", 0], ["Zr", "6g", 0.2575, 0, 0.25], ["Sn", "6g", 0.6051, 0, 0.25], ["Si", "2b", 0, 0, 0]], "relaxed_in": "r²SCAN", "starting_structure": "a calculated one from the Materials Project"}, "ground_state": {"method": "r²SCAN", "program": "dft", "energy_above_hull_meV_per_atom": 0, "magnetic_order": "none"}, "notes_on_the_results": {"notes": ["In r²SCAN the crystal has no gap, so any laser would be in resonance.", "A separate calculation of its harmonic spectrum, by frozen waves, found no imaginary mode at its own wavevectors."]}, "run_times": {"this_property": ["r²SCAN DFPT Γ-point phonons with their ground state (18 atoms, 324 k-points): 28 min on 16 vCPUs (AMD EPYC)."]}}